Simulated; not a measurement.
{"formula": "Fe3B", "space_group": "Cmcm", "property": "optical response and colour of a metal", "method": {"name": "r²SCAN", "program": "dft", "known_error": "In our tests on 21 metals, its reflectance near 633 nm missed the measured one by 4 percentage points in the median, but by 19 to 28 in copper, TiN and AuAl₂, and in an earlier test by 38 in VN."}, "notes": ["The spectrum is that of independent particles, without local fields or spin–orbit coupling. The free electrons' damping isn't calculated, but taken as 0.1 eV. The transitions between bands are smeared by 0.1 eV, and their lifetimes, which would smooth peaks and dips, are left out.", "A reflectance is a flat surface's at normal incidence, and the colour is that of its mirror reflection in daylight. They and ε are means over polarisations. The film is free-standing and has that mean ε, and the sunlight is AM1.5G. The sphere is far smaller than the wavelength, and a value for a range is a mean over photon energy.", "These are the figures of the magnetic order that is given, and can change much with that order. The plasma energy and colour can be far off if the moments are false.", "The lowest plasmon is taken as the first energy at which ε₁ rises through zero with an ε₂ under 2, or under 5 if that zero is sharp. The strongest peak of energy loss can lie far higher. Over 8 eV ε₁ often grazes zero, so the plasmon can be many eV wide, and another zero could have counted. Its energy hasn't been tested against measurement.", "The remaining notes are on the crystal's structure and ground state.", "r²SCAN puts the magnetic metals Cr, Fe and Co too low in energy beside many of their compounds, so one that has been made can seem unstable, most of all where that element is among its competing phases.", "r²SCAN can give a metal moments that are too large, or that the real one lacks, and can choose the wrong order."], "values": {"unscreened_plasma_energy_of_free_electrons_eV": 5.04, "least_unscreened_plasma_energy_over_polarisations_eV": 4.98, "polarisation_of_plasmon_and_onset": "none, as they are those of the mean ε", "lowest_plasmon_eV": 23.29, "interband_onset_eV": null, "reflectance_percent": {"450 nm": 51, "550 nm": 55, "633 nm": 56, "650 nm": 57}, "permittivity_at_633_nm": {"ε1": -1.2, "ε2": 22}, "interband_ε2": {"0.5 eV": 66, "0.75 eV": 40, "1 eV": 31, "1.25 eV": 27, "1.5 eV": 24, "2 eV": 21, "3 eV": 16, "5 eV": 7.4}, "plasmonic_quality_−ε1/ε2_at_633_nm": 0.05, "colour_CIELAB": {"L*": 79, "a*": 0, "b*": 3, "C*": 3}, "sunlight_absorbed_by_an_opaque_piece_percent": 39, "daylight_through_a_10_nm_film_percent": 22, "width_of_hyperbolic_range_eV": 0.0, "absorption_of_a_small_sphere_in_water_um2_per_um3": {"400 to 700 nm": 14, "700 to 1350 nm": 5.3}, "mean_interband_ε2_from_800_to_2500_nm": 35}, "structure": {"cell": {"a": 2.93, "b": 8.169, "c": 6.637}, "sites": [["Fe", "4c", 0, 0.0528, 0.25], ["Fe", "8f", 0, 0.3553, 0.0571], ["B", "4c", 0, 0.7584, 0.25]], "relaxed_in": "r²SCAN", "starting_structure": "a calculated one from the Alexandria database"}, "ground_state": {"method": "r²SCAN", "program": "dft", "energy_above_hull_meV_per_atom": 15, "magnetic_order": "ferromagnetic"}, "notes_on_the_results": {"notes": ["The free electrons' plasma energy is 5.04 eV (5.0 along a, 5.1 along b and 5.0 along c). The mean ε₁ first rises through zero at 9.85 eV, but with an ε₂ of 2.8 that is too damped to count as a plasmon. With such a loss a zero counts only if its width is under a fifth of its energy, and this one's width is 9.48 eV. The lowest zero that is sharp, or has little loss, is the plasmon at 23.29 eV.", "The mean ε₂ of the transitions between bands is already over 1 at 0.3 eV, the lowest energy that is looked at, so no onset is given. A clear window, in which it stays under 1 just above the plasmon, is looked for only where the plasmon lies under 5 eV.", "At 633 nm, by axis, ε is 1.1 + 24i along a, −3.9 + 21i along b and −0.89 + 21i along c. Depending on the polarisation, it reflects 56% along a, 58% along b and 55% along c, a contrast of 3 points.", "The absorption of a small sphere of it in water has no strong, clear peak between 0.5 and 5 eV, but rises to 71 μm² per μm³ by 5 eV. The sphere's plasmon needs ε₁ near −3.5 and a small ε₂.", "From 1.39 eV to 2.08 eV, ε₁ is negative for one polarisation and positive for another, and that is the widest of several such stretches. But to count as hyperbolic it has to be larger in size than ε₂ in both, and no such range is 0.05 eV wide. Within that stretch it comes nearest at 1.84 eV, where ε is 1.9 + 23i along a, −4.0 + 22i along b and −0.90 + 23i along c."]}, "run_times": {"this_property": ["r²SCAN single point with independent-particle optics (8 atoms, 1,080 k-points, 58 empty bands, spin-polarised): 24 min on 16 vCPUs (AMD EPYC)."]}}